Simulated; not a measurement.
{"formula": "AgInTe2", "space_group": "P-4m2", "property": "electric field gradients and quadrupole couplings", "method": {"name": "r²SCAN+rVV10", "program": "dft", "known_error": "In our tests on 74 crystals, 83 quadrupole couplings of various elements lay typically 10% from the measured ones, and within 25% four times in five, though small ones can be far off."}, "notes": ["The gradients are for atoms at rest. Vzz is the tensor's principal value of largest size. A coupling is the size of eQVzz/h, for the isotope's tabulated quadrupole moment Q (Stone, IAEA, INDC(NDS)-0833, 2021).", "Spin–orbit coupling is left out, which can move the gradients at and beside In and Te. In our tests it moved some heavy elements' by next to nothing, and Bi's in Bi₂Se₃ by over half.", "The remaining notes are on the crystal's structure and ground state.", "The ground state's two gaps alone don't show whether spin–orbit coupling has inverted the bands.", "r²SCAN+rVV10 puts Cu's and Ag's filled d levels too high, so such a compound's gap is typically 0.6 to 1.1 eV too narrow, and can close.", "With spin–orbit coupling a gap in r²SCAN+rVV10 is usually too narrow, unless the bands are inverted, so it needn't be nearer the real one than the gap without."], "structure": {"cell": {"a": 4.518, "c": 6.544}, "sites": [["Ag", "1a", 0, 0, 0], ["In", "1c", 0.5, 0.5, 0.5], ["Te", "2g", 0, 0.5, 0.2431]], "relaxed_in": "r²SCAN+rVV10", "starting_structure": "a calculated one from the Alexandria database"}, "values": {"sites": {"Ag": {"Vzz_1e21_V_per_m2": -2.04, "asymmetry": 0.0}, "In": {"Vzz_1e21_V_per_m2": 0.7, "asymmetry": 0.0, "Vzz_axis": "along c", "isotope": "115In", "quadrupole_coupling_size_MHz": 13.1, "highest_NQR_line_MHz": 2.18}, "Te": {"Vzz_1e21_V_per_m2": -29.0, "asymmetry": 0.63}}}, "ground_state": {"method": "r²SCAN+rVV10", "program": "dft", "energy_above_hull_meV_per_atom": 10, "magnetic_order": "none"}, "notes_on_the_results": {"notes": ["By Löwdin's projections, In's p orbital along the axis of Vzz holds 0.56 electrons, and the two across it 0.57 each on average. These counts move charge from anions to cations, so they compare only between sites with like neighbours, and to about 0.03 electron. In our tests an imbalance of under 0.2 electron followed the gradient poorly.", "The remaining notes are on the crystal's structure and ground state.", "The crystal lies 10 meV per atom above another structure of this formula, a measured one (COD 1509412) in space group I-42d."]}, "run_times": {"this_property": ["r²SCAN+rVV10 single point with electric field gradients (4 atoms, 256 k-points): 7 s on 4 vCPUs (AMD EPYC).", "r²SCAN+rVV10 single point (4 atoms, 256 k-points): 26 s on 4 vCPUs (AMD EPYC).", "Together these used 2.2 vCPU-minutes."]}}